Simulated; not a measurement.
{"formula": "Sc2IrSi3", "space_group": "Cm", "property": "relaxed structure and formation energy", "method": {"name": "r²SCAN", "program": "dft", "known_error": "On alloys and other crystals with few anions or none in our tests, it missed measured formation enthalpies by 0.05 eV per atom and volumes by 1.5% on average. Its competing phases and elements may have used any of our builds. Put on one zero, their energies agreed within 0.13 meV per atom in nine of ten, but about one magnetic run in fifty ended in another state."}, "notes": ["A learned potential took the relaxation's first steps, and DFT finished it. No distortion of lower symmetry was looked for, except any that an order of spins or orbitals brings, so the crystal may be unstable against one.", "The values with spin–orbit coupling rest on a further run, with no atom moved. All the others leave it out.", "The hull is built from a list of measured and predicted phases of these elements, in the same method. Most of those were relaxed by a learned potential and then loosely by DFT, which in a few left the potential's cell as it was.", "In our tests the cohesive energies of 22 transition metals missed by 0.4 eV per atom on average, and a compound carries its elements' errors in proportion.", "The states at the Fermi level are averaged over about 0.1 eV.", "A label such as Sc1 counts that element's sites, in the structure's order.", "The formation energy is relative to hcp Sc (ferromagnetic in r²SCAN, unlike the real metal; the moments lower that metal by about 40 meV per Sc atom), fcc Ir and diamond Si.", "Our list of phases has no other structure of this formula, so none was compared."], "structure": {"cell": {"a": 9.58, "b": 4.123, "c": 6.468, "beta": 130.31}, "sites": [["Sc", "2a", 0, 0, 0], ["Sc", "2a", 0.1118, 0, 0.6091], ["Ir", "2a", 0.3826, 0, 0.5689], ["Si", "2a", 0.3864, 0, 0.1958], ["Si", "2a", 0.692, 0, 0.9659], ["Si", "2a", 0.7202, 0, 0.3948]], "relaxed_in": "r²SCAN", "before_relaxation": {"source": "a calculated one from the Alexandria database", "space_group": "Cm", "cell": {"a": 9.618, "b": 4.138, "c": 6.464, "beta": 130.18}, "sites": [["Sc", "2a", 0, 0, 0], ["Sc", "2a", 0.1119, 0, 0.6092], ["Ir", "2a", 0.3828, 0, 0.5693], ["Si", "2a", 0.388, 0, 0.1953], ["Si", "2a", 0.6926, 0, 0.9669], ["Si", "2a", 0.7194, 0, 0.3951]]}}, "values": {"formation_energy_eV_per_atom": -0.847, "energy_above_hull_meV_per_atom": 80, "cohesive_energy_eV_per_atom": 5.71, "band_gap_eV": 0.0, "states_at_fermi_level_per_eV_per_atom": 0.53, "unenhanced_sommerfeld_coefficient_mJ_per_K2_per_mol_of_atoms": 1.25, "density_g_per_cm3": 6.25, "volume_Å3_per_atom": 16.24, "magnetic_order": "none", "formation_energy_with_spin_orbit_eV_per_atom": -0.844, "band_gap_with_spin_orbit_eV": 0.0, "states_at_fermi_level_with_spin_orbit_per_eV_per_atom": 0.53, "dimensions_of_bonding": 3, "is_polar": true, "nearest_neighbours_Å": {"Ir–Si": 2.35, "Sc–Ir": 2.77, "Sc–Si": 2.81}, "neighbours": {"Sc1": "9 Si at 2.81 to 3.04 Å, 3 Ir (2 at 3.04 and 1 at 3.09 Å) and 4 Sc (1 at 3.32, 1 at 3.35 and 2 at 3.51 Å)", "Sc2": "3 Ir (1 at 2.77 and 2 at 2.90 Å), 8 Si at 2.81 to 3.04 Å and 4 Sc (1 at 3.32, 1 at 3.35 and 2 at 3.51 Å) [1 more Si at 3.44 Å]", "Ir": "4 Si (1 at 2.35, 2 at 2.38 and 1 at 2.44 Å) and 6 Sc at 2.77 to 3.09 Å", "Si1": "1 Ir at 2.44 Å, 3 Si (2 at 2.52 and 1 at 2.56 Å) and 6 Sc at 2.90 to 3.04 Å", "Si2": "1 Ir at 2.35 Å, 3 Si (2 at 2.52 and 1 at 2.61 Å) and 5 Sc (3 at 2.81 and 2 at 2.86 Å)", "Si3": "2 Ir at 2.38 Å, 2 Si at 2.56 and 2.61 Å and 6 Sc at 2.87 to 3.04 Å"}, "lowest_mixture_of_other_formulas": [{"formula": "Sc5Ir4Si10", "space_group": "P4/mbm", "share_of_atoms": 0.633, "formation_energy_eV_per_atom": -0.898, "structure_is_from": "the Materials Project"}, {"formula": "Sc3IrSi3", "space_group": "Pnma", "share_of_atoms": 0.233, "formation_energy_eV_per_atom": -1.04, "structure_is_from": "the Materials Project"}, {"formula": "ScSi", "space_group": "Cmcm", "share_of_atoms": 0.133, "formation_energy_eV_per_atom": -0.87, "structure_is_from": "the Materials Project"}], "energy_above_that_mixture_meV_per_atom": 80}, "notes_on_the_results": {"notes": ["No lower state came from starting with parallel or opposed spins."]}, "run_times": {"relaxation_and_ground_state": ["The learned potential PET-MAD, first guess at the structure, which DFT may not use (6 atoms): 11 s on 4 vCPUs (AMD EPYC).", "r²SCAN single point, 7 runs (6 atoms): from 11 s (360 k-points, light settings) to 20 s (96 k-points, spin-polarised) on 4 vCPUs (AMD EPYC), summing to 99 s.", "r²SCAN single point, 4 runs (12 atoms, 180 k-points, spin-polarised, light settings): 12 to 15 s each on 16 vCPUs (AMD EPYC), summing to 53 s.", "r²SCAN relaxation (6 atoms, 400 k-points, 7 steps): 14 s on 16 vCPUs (AMD EPYC).", "r²SCAN single point with band energies (6 atoms, 480 k-points, bands at 641 k-points): 14 s on 16 vCPUs (AMD EPYC).", "r²SCAN single point with density of states (6 atoms, 196 k-points, 1,568-point k-mesh for the density of states): 6 s on 16 vCPUs (AMD EPYC).", "r²SCAN+SOC single point with density of states (6 atoms, 196 k-points, 1,568-point k-mesh for the density of states): 20 s on 16 vCPUs (AMD EPYC).", "Together these used 36 vCPU-minutes."]}}